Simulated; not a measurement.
{"formula": "Tl2SnTeSe", "space_group": "P2_1/m", "property": "Bader charges", "method": {"name": "r²SCAN+rVV10, with Bader's analysis of the density", "program": "our DFT code", "known_error": "In our tests on over 100 crystals, our DFT code's and VASP's mean charges of an element differed by 0.01 e in the median, and by about 0.3 e at most, in perchlorates, where our DFT code's match a calculation with all the electrons."}, "notes": ["Sites are numbered by element in the order of the structure's list, and are given only where an element's atoms differ by 0.05 e or more.", "A Bader charge is not an oxidation state: in a salt it's usually smaller, and in an alloy it also counts how the atoms share the space.", "Our own script averages the atoms' charges, and gives any maximum of the density on a bond between two like atoms of a non-metal or metalloid to those atoms.", "Electrons between the atoms, as in an electride, count as an atom's unless the density has a maximum there.", "The values leave out spin–orbit coupling."], "structure": {"cell": {"a": 7.653, "b": 4.32, "c": 10.209, "beta": 104.38}, "sites": [["Tl", "2e", 0.1424, 0.25, 0.0996], ["Tl", "2e", 0.2728, 0.25, 0.4876], ["Sn", "2e", 0.3975, 0.25, 0.8765], ["Te", "2e", 0.8319, 0.25, 0.2729], ["Se", "2e", 0.6411, 0.25, 0.7288]], "relaxed_in": "r²SCAN+rVV10", "starting_structure": "a calculated one from the Alexandria database"}, "values": {"mean_charges_e": {"Tl": 0.45, "Sn": 0.61, "Te": -0.66, "Se": -0.84}, "charges_of_unlike_sites_e": {"Tl1": 0.39, "Tl2": 0.5}, "mean_basin_volumes_Å3": {"Tl": 30.9, "Sn": 26.4, "Te": 42.5, "Se": 32.8}}, "ground_state": {"method": "r²SCAN+rVV10", "program": "our DFT code", "energy_above_hull_meV_per_atom": 20, "magnetic_order": "none"}, "notes_on_the_results": {"notes": ["The remaining notes are on the crystal's structure and ground state.", "Spin–orbit coupling takes the ground state's density of states at the Fermi level from 0.04 to 0.07 per eV per atom."]}, "run_times": {"this_property": ["Our DFT code, r²SCAN+rVV10 single point with Bader charges (10 atoms, 280 k-points): 25 s on 16 vCPUs (Intel Xeon)."]}}